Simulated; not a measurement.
{"material": "amorphous Ca₆₀Al₄₀", "nominal_atomic_percent": {"Al": 40.0, "Ca": 60.0}, "how_its_cells_were_made": "The learned potential PET-MAD-S 1.6 cooled 6 melts of about 100 atoms (starting temperature 1400 to 1700 K) at 15 to 18 K/ps, with its pressure corrected to DFT's, to 45% of their starting temperature, and then to 300 K in a few ps. VASP, in r²SCAN at one k-point, without spin, then relaxed each glass's atoms and volume at 0 K. So fast a quench leaves more disorder than a real glass has, and the composition may really crystallise or unmix.", "cell": "Number 1 of 6. One cell's values scatter about the glass's.", "atoms_in_the_cell": {"Al": 40, "Ca": 60}, "structure": {"method": "A learned potential's quench, relaxed in r²SCAN by VASP.", "cubic_cell_side_angstrom": 14.596, "positions_angstrom": {"Al": [[10.07, 2.17, 5.35], [13.48, 7.66, 6.29], [0.6, 14.26, 1.58], [14.11, 14.34, 3.95], [11.39, 9.55, 1.21], [1.13, 6.12, 12.64], [5.8, 10.65, 0.49], [0.47, 12.19, 14.28], [13.4, 10.17, 14.17], [7.12, 13.13, 8.24], [5.13, 11.53, 12.47], [5.59, 0.72, 8.16], [7.22, 9.75, 13.0], [3.64, 5.58, 10.88], [13.18, 12.47, 12.35], [5.18, 8.34, 14.14], [3.6, 6.53, 13.43], [7.42, 9.32, 4.21], [9.09, 7.11, 4.26], [13.09, 4.88, 1.41], [1.2, 13.22, 8.66], [3.24, 0.02, 7.11], [1.68, 7.46, 10.43], [9.23, 2.0, 2.67], [2.89, 5.22, 4.38], [12.77, 2.02, 4.93], [7.74, 14.33, 2.49], [5.31, 13.29, 6.25], [9.77, 14.52, 0.9], [5.25, 0.27, 1.5], [14.11, 9.96, 5.38], [11.59, 0.65, 6.98], [12.18, 6.1, 10.43], [2.71, 1.17, 0.88], [5.14, 6.07, 1.05], [14.17, 6.91, 8.71], [10.99, 6.77, 6.28], [10.72, 7.04, 1.92], [9.97, 6.3, 8.76], [13.52, 11.83, 9.77]], "Ca": [[1.69, 11.8, 11.48], [0.48, 0.47, 13.15], [8.8, 1.31, 8.12], [5.73, 6.61, 4.97], [13.61, 7.62, 2.98], [13.26, 0.49, 9.8], [0.67, 2.76, 2.89], [9.55, 7.7, 11.58], [7.27, 13.07, 14.18], [1.74, 5.87, 1.35], [1.85, 9.11, 14.03], [10.85, 14.07, 4.02], [10.36, 11.04, 12.92], [2.09, 12.01, 5.67], [6.88, 1.24, 4.95], [12.69, 7.14, 13.97], [11.25, 4.64, 3.91], [4.31, 0.1, 12.94], [5.7, 12.08, 3.38], [7.41, 2.02, 14.48], [7.91, 8.13, 1.12], [5.21, 10.0, 6.72], [0.47, 1.19, 6.73], [6.68, 6.53, 9.23], [0.66, 4.35, 9.96], [7.52, 10.68, 10.11], [3.02, 0.19, 3.89], [11.07, 9.61, 4.53], [3.01, 3.49, 13.25], [11.81, 9.19, 8.43], [4.49, 3.31, 2.39], [0.98, 9.79, 8.28], [11.94, 3.9, 7.77], [10.22, 4.4, 0.1], [2.56, 1.31, 9.84], [7.73, 4.82, 2.61], [12.29, 12.79, 0.89], [13.37, 3.83, 12.89], [0.11, 4.87, 5.77], [8.92, 11.36, 2.03], [3.07, 6.43, 7.84], [8.56, 8.6, 7.07], [7.31, 14.44, 10.96], [1.89, 8.18, 4.93], [4.42, 8.78, 11.06], [12.3, 1.72, 1.59], [6.58, 5.66, 12.94], [0.16, 11.13, 2.64], [10.42, 12.74, 9.03], [13.72, 8.96, 11.31], [13.18, 12.58, 6.64], [5.74, 3.16, 10.19], [9.69, 3.92, 10.91], [3.28, 12.43, 0.79], [4.35, 8.83, 2.54], [4.31, 12.62, 9.41], [10.84, 0.4, 12.64], [8.38, 12.19, 5.72], [4.05, 3.12, 6.54], [8.45, 4.67, 6.49]]}}, "density": {"method": "The volume that VASP's r²SCAN gave after the learned potential's quench.", "known_error": "Against 31 measured amorphous metals it was 3% high on average, and its root-mean-square error in a change was 9%.", "g_per_cm3": 1.86}, "resistivity": {"method": "Calculated by the Kubo–Greenwood formula, in r²SCAN without spin, by our plane-wave PAW DFT code, at 500 eV on a shifted 3×3×3 mesh. The formula's delta function is broadened to a half-width of 0.1 eV at 1/e of its height. The conductivity is averaged over the axes. The structure is VASP's relaxed one, with no thermal motion, so the temperature enters only by the Fermi function. Spin–orbit coupling, localisation beyond the cell, and a real sample's impurities, voids and surfaces are left out.", "known_error": "It narrowly missed our bar on 93 measured amorphous metals with under 40% of Mn, Fe and Co. It was about 10% low on average, and the root-mean-square error of the logarithm was 26% (32% among films), against 53% for one constant. By a split made afterwards, the 71 that are based on transition metals give 21% against 28%, with 83% of clearly different pairs in the right order, where our bar is 85%. All ten that measure over 300 µΩ cm came out at 0.4 to 0.7 of that. Only one of the 93 held nitrogen, and none was a boride or phosphide of an early transition metal.", "at_300_k_microohm_cm": 238.0, "at_other_broadenings_microohm_cm": {"0.05 eV": 262.0, "0.2 eV": 221.0, "0.4 eV": 215.0}, "notes_on_the_results": {"cautions": ["The ten checked alloys that were calculated at over 200 µΩ cm came out at 0.5 to 1.4 of their measured values, and mostly too low."]}}, "density_of_states": {"method": "Our sums over the same levels, in r²SCAN without spin, by our plane-wave PAW DFT code, each broadened by exp(−x²/s²) with s = 0.15 eV, and counting both spins.", "known_error": "It wasn't checked against measurements. A measured Sommerfeld coefficient is larger than the bare one, by the electrons' coupling to vibrations and spins.", "at_the_fermi_level_per_ev_and_atom": 0.63}, "run_times": ["r²SCAN ground state and Kubo–Greenwood sums in our DFT code (100 atoms): 314 s on 16 vCPUs (AMD EPYC)."]}